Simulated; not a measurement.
{"formula": "SrCaSeS", "space_group": "R3m", "property": "infrared spectrum", "method": {"name": "r²SCAN+rVV10, from the harmonic vibrations at Γ and the Born charges, with the response to a field in r²SCAN", "program": "dft", "known_error": "In our tests of r²SCAN on 200 measured infrared and Raman lines of 41 crystals, half of the frequencies were within 1.6% and nine in ten within 7%, soft ones worst, but no intensity was compared with a measurement."}, "notes": ["By symmetry, the optical modes are 3A1 + 3E, seen in both Raman and infrared spectra.", "Only a few kinds of bond are examined in naming a mode's motion, so it may also stretch others.", "The lines are at their harmonic, transverse frequencies. Stability away from Γ wasn't calculated. Intensities are areas, averaged over directions and for a mole of the formula as it's written. A relative one has the largest as 100. Brackets give the direction of the field that is absorbed. Only the main shares of the kinetic energy are given.", "The remaining notes are on the crystal's structure and ground state.", "The gap in r²SCAN+rVV10 is typically 20 to 30% too narrow, by our tests."], "values": {"infrared_active_lines": 6, "strongest_line_cm-1": 201, "its_intensity_km_per_mol": 769, "total_intensity_km_per_mol": 1303, "highest_polar_longitudinal_frequency_cm-1": 300, "lines": [{"frequency_cm-1": 124, "symmetry": "E (⊥ c)", "relative_intensity": 6, "raman_active": true, "kinetic_energy": "Sr 57%, Se 25%, Ca 18%"}, {"frequency_cm-1": 151, "symmetry": "E (⊥ c)", "relative_intensity": 8, "raman_active": true, "kinetic_energy": "Se 40%, Ca 38%, S 21%", "motion": "stretches Ca–Se"}, {"frequency_cm-1": 159, "symmetry": "A1 (∥ c)", "relative_intensity": 26, "raman_active": true, "kinetic_energy": "Se 55%, Sr 41%"}, {"frequency_cm-1": 201, "symmetry": "E (⊥ c)", "relative_intensity": 100, "raman_active": true, "kinetic_energy": "S 65%, Ca 28%", "motion": "stretches Ca–S"}, {"frequency_cm-1": 219, "symmetry": "A1 (∥ c)", "relative_intensity": 5, "raman_active": true, "kinetic_energy": "S 57%, Sr 16%, Ca 15%"}, {"frequency_cm-1": 239, "symmetry": "A1 (∥ c)", "relative_intensity": 24, "raman_active": true, "kinetic_energy": "Ca 65%, S 28%", "motion": "stretches Ca–S"}]}, "structure": {"cell": {"a": 4.212, "c": 20.676}, "sites": [["Sr", "3a", 0, 0, 0], ["Ca", "3a", 0, 0, 0.4944], ["Se", "3a", 0, 0, 0.2425], ["S", "3a", 0, 0, 0.7513]], "relaxed_in": "r²SCAN+rVV10", "starting_structure": "a calculated one from the Alexandria database"}, "ground_state": {"method": "r²SCAN+rVV10", "program": "dft", "energy_above_hull_meV_per_atom": 30, "magnetic_order": "none"}, "notes_on_the_results": {"notes": ["The Born charges, as means over directions and each element's atoms, are 2.37 for Sr, 2.32 for Ca, −2.27 for Se and −2.41 for S."]}, "run_times": {"this_property": ["r²SCAN+rVV10 finite-difference Γ-point phonons with their ground state (4 atoms, 108 k-points): 62 s on 4 vCPUs (Intel Xeon).", "r²SCAN DFPT permittivity and Born charges with their ground state (4 atoms, 108 k-points, further k-points of its own for the field's response): 21 s on 4 vCPUs (AMD EPYC).", "Together these used 5.5 vCPU-minutes."]}}